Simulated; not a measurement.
{"film": "amorphous InGaZnO₄ (cooled at 3 K/ps)", "defect": "an oxygen vacancy", "method": "Plane-wave PAW DFT in VASP 6.6.1, with the potentials In_d, Ga_d_GW, Zn, O and H, at 450 eV, in a periodic amorphous cell of about 72 metal atoms, made self-consistent at the one k-point (¼, ¼, ¼). Each run begins with a rough one in PBEsol, which in a charged cell gives a BRMIX warning, as it starts from neutral atoms. Every run is a single point at a structure that r²SCAN relaxed in our DFT code, in a cell that a learned potential had quenched. A defect's structure is a minimum from a search about one site. It needn't be the lowest there, nor its charge the stable one. The cell has one defect for about 100 O, and a uniform background cancels any charge. Its O are matched to the perfect film's by the least movement, which also names any vacant site, and a distance from the defect is from the nearest of that site and its H. The O K edge is the absorption of X-rays by one O's 1s electron, in the dipole approximation, as the mean of three polarisations. The cell is made self-consistent, without spin, with a whole 1s electron or half of one taken from that O and from the cell, in the meta-GGA r²SCAN or LAK. With that density held, the empty levels are found at four special k-points. A line's energy is its level, plus the cost in total energy of the whole hole in the same functional, plus one constant for each method, which puts crystalline ZnO's highest peak at 537.6 eV, the median of seven published spectra, which span 1.1 eV. Lines are Gaussians, 1 eV wide at half height, and there are no vibrations or excitations of a second electron. Everything is for 528 to 548 eV. The edge is where the cross-section first reaches 0.25 Mb, the mean energy is weighted by it, and a peak is a maximum that stands out by 3% of the highest. An initial-state shift is the depth of r²SCAN's 1s level with no hole, less the mean in the perfect cell. For that, the levels of the half of the atoms that lie furthest from the defect are aligned with the perfect cell's. The O is the hydroxyl's, or at a vacancy the one within 4 Å whose level the vacancy changes most, up or down. It's compared with the O at the same site of the perfect film. A film's spectrum would be the mean over all its O. In, Ga and Zn count as bonded to O within 2.65, 2.35 and 2.5 Å, and to H within 2.45, 2.2 and 2.25, and H to O within 1.3.", "film's_making": "The film is modelled by 8 cubic, periodic and stoichiometric cells of 168 atoms, with no surface and no hydrogen of their own. A learned potential cooled each from a melt, at 3 K/ps from 1,900 to 700 K, at no pressure. r²SCAN relaxed the cells to zero pressure, though a cube keeps a shear stress of about 1 GPa, and aged them: it put a vacancy (neutral, and +2) or a proton at each O, or a hydride beside each metal atom, relaxed, undid that and relaxed again, and kept any form that was over 0.04 eV lower with no O–O or metal–metal bond. A wider search can still find lower ones. A sputtered or ALD film isn't made so, and its structure may differ.", "known_errors": "At three sites in r²SCAN with a whole hole, a 3×3×3 mesh in place of the four k-points changed the cross-section by 1% on average, and moved the edge and peaks by at most 0.1 eV, though a faint peak can come or go. No larger cell was tried, and no second code has repeated a spectrum.", "lab_check": "Six measured peaks of crystalline β-Ga₂O₃, In₂O₃ and Mg(OH)₂ were compared with our nearest ones. On the scale that we had fixed beforehand, from the highest peaks of ZnO and MgO, r²SCAN's with a whole hole were 1.0 eV off on average, or 30% of the peaks' spacing, which misses our bar of 15%. That matched different peaks of MgO, so after seeing the spectra we set the scale here on ZnO alone. On it the miss is 0.5 eV (15%) with a whole hole in either functional, which is no fresh test. Half a hole does as well on the oxides, but gives no separate first peak in the hydroxide. The heights weren't checked, and we found no measured spectrum of a film like these or of a defect.", "series": "O K edges: oxygen vacancies in amorphous InGaZnO₄ (cooled at 3 K/ps)", "cell": {"name": "cell 1, site 100", "atoms_with_no_defect": "In24 Ga24 Zn24 O96", "side_Å": 12.86, "film's_density_g/cm³": 5.88}, "charge": "0", "metals_about_the_vacant_site_in_the_perfect_film": "Ga3", "atoms_within_4_Å_of_the_defect_or_described_below,_by_their_numbers_in_this_cell,_xyz_in_Å": "the vacant site: 0.00 0.00 0.00; Ga 46: 1.04 -1.37 0.19; Ga 45: 1.00 0.14 -1.64; O 138: -0.72 -1.97 0.10; Ga 24: -1.54 1.76 0.52; O 129: 1.70 -0.63 1.74; O 126: 0.18 2.15 1.30; O 91: 0.09 1.72 -1.97; O 131: -2.51 0.81 -0.82; Ga 47: 1.40 1.11 2.16; O 137: -0.18 -0.89 -2.80; Zn 68: -1.82 -2.24 1.67; In 12: -1.62 0.77 -2.93; O 81: -2.25 1.48 2.16; In 6: -1.06 -2.72 -1.88; O 120: 1.78 -3.01 -0.09; O 136: 2.59 0.68 -2.55; O 115: -1.39 3.47 -0.35; Zn 56: -3.69 -0.84 -0.64; O 124: 0.56 0.78 3.82; O 85: -3.50 -1.36 1.19; Zn 50: 0.54 3.92 0.33", "O": "atom 138", "is": "the most changed O within 4 Å", "neighbours_(and_how_many_O_each_metal_has)": "Ga at 1.86 Å (3 O), Zn at 1.93 Å (4 O), In at 2.15 Å (5 O)", "from_the_defect_Å": 2.1, "in_the_perfect_film": "Ga at 1.80 Å (4 O), Zn at 1.96 Å (4 O), In at 2.16 Å (5 O)", "moved_from_there_Å": 1.32, "initial-state_shift_in_r²SCAN_eV": -0.24, "of_which_the_change_from_the_perfect_film_eV": -0.42, "absorption_in_the_perfect_film": {"cross-section_in_Mb_at_every_0.5_eV_from_528_eV": {"r²SCAN, whole hole": "0.00 0.00 0.00 0.00 0.00 0.01 0.03 0.11 0.38 0.72 0.86 0.85 0.75 0.76 0.86 0.85 0.74 0.74 0.84 0.83 0.75 0.67 0.57 0.47 0.44 0.43 0.38 0.34 0.34 0.37 0.41 0.44 0.42 0.39 0.43 0.46 0.42 0.42 0.45 0.44 0.40", "r²SCAN, half a hole": "0.00 0.00 0.00 0.00 0.00 0.02 0.07 0.17 0.32 0.54 0.77 0.83 0.78 0.81 0.93 0.94 0.86 0.90 0.98 0.98 0.96 0.91 0.77 0.66 0.61 0.52 0.44 0.43 0.45 0.46 0.50 0.49 0.45 0.47 0.52 0.49 0.48 0.51 0.51 0.49 0.42", "LAK, whole hole": "0.00 0.00 0.00 0.00 0.00 0.01 0.04 0.16 0.47 0.76 0.82 0.81 0.75 0.79 0.83 0.77 0.68 0.70 0.80 0.81 0.74 0.65 0.54 0.46 0.43 0.41 0.36 0.31 0.32 0.37 0.41 0.43 0.41 0.38 0.41 0.44 0.41 0.41 0.45 0.43 0.38"}, "peaks_in_eV_(and_Mb)": {"r²SCAN, whole hole": "533.2 (0.87), 535.2 (0.87), 537.2 (0.85), 543.5 (0.44), 545.4 (0.46), 547.1 (0.45)", "r²SCAN, half a hole": "533.4 (0.83), 535.2 (0.96), 537.2 (0.99), 543.2 (0.51), 545.0 (0.52), 546.8 (0.51)", "LAK, whole hole": "533.2 (0.83), 534.9 (0.84), 537.2 (0.82), 543.5 (0.43), 545.4 (0.44), 547.1 (0.45)"}, "edge_eV": {"r²SCAN, whole hole": 531.81, "r²SCAN, half a hole": 531.77, "LAK, whole hole": 531.68}, "mean_energy_eV": {"r²SCAN, whole hole": 538.68, "r²SCAN, half a hole": 538.92, "LAK, whole hole": 538.61}}, "absorption_with_the_defect": {"cross-section_in_Mb_at_every_0.5_eV_from_528_eV": {"r²SCAN, whole hole": "0.00 0.00 0.00 0.00 0.01 0.04 0.12 0.27 0.43 0.58 0.70 0.72 0.70 0.66 0.69 0.77 0.82 0.82 0.80 0.81 0.80 0.71 0.60 0.56 0.54 0.52 0.47 0.45 0.42 0.41 0.41 0.41 0.36 0.34 0.37 0.37 0.35 0.34 0.32 0.31 0.31", "r²SCAN, half a hole": "0.00 0.00 0.00 0.01 0.04 0.10 0.20 0.33 0.46 0.59 0.66 0.68 0.68 0.67 0.71 0.81 0.88 0.89 0.92 0.98 0.99 0.91 0.84 0.77 0.72 0.66 0.59 0.54 0.50 0.50 0.51 0.48 0.43 0.44 0.44 0.43 0.41 0.39 0.37 0.36 0.37", "LAK, whole hole": "0.00 0.00 0.00 0.00 0.01 0.05 0.14 0.30 0.48 0.61 0.69 0.71 0.69 0.63 0.67 0.75 0.80 0.79 0.76 0.77 0.77 0.67 0.57 0.54 0.53 0.50 0.46 0.44 0.41 0.40 0.40 0.39 0.34 0.33 0.36 0.35 0.34 0.33 0.31 0.31 0.31"}, "peaks_in_eV_(and_Mb)": {"r²SCAN, whole hole": "533.4 (0.72), 536.2 (0.83), 545.2 (0.37)", "r²SCAN, half a hole": "537.8 (1.00)", "LAK, whole hole": "533.5 (0.71), 536.1 (0.80), 545.1 (0.36)"}, "edge_eV": {"r²SCAN, whole hole": 531.45, "r²SCAN, half a hole": 531.2, "LAK, whole hole": 531.35}, "mean_energy_eV": {"r²SCAN, whole hole": 538.51, "r²SCAN, half a hole": 538.71, "LAK, whole hole": 538.43}}, "change_from_the_perfect_film_eV": {"edge": {"r²SCAN, whole hole": -0.36, "r²SCAN, half a hole": -0.57, "LAK, whole hole": -0.33}, "mean energy": {"r²SCAN, whole hole": -0.17, "r²SCAN, half a hole": -0.21, "LAK, whole hole": -0.18}}, "run_times": ["r²SCAN ground state, with core levels and field gradients, in VASP, 2 runs (167 to 168 atoms): 433 to 471 s each on 16 vCPUs (AMD EPYC, Intel Xeon).", "r²SCAN single point with a core hole, and its absorption at that density, in VASP, 2 runs (167 to 168 atoms): 2,286 to 2,817 s each on 16 vCPUs (AMD EPYC).", "r²SCAN single point with half a core hole, and its absorption at that density, in VASP, 2 runs (167 to 168 atoms): 2,124 to 2,446 s each on 16 vCPUs (Intel Xeon).", "LAK single point with a core hole, and its absorption at that density, in VASP, 2 runs (167 to 168 atoms): 2,222 to 2,633 s each on 16 vCPUs (Intel Xeon).", "LAK ground state, with core levels and field gradients, in VASP, 2 runs (167 to 168 atoms): 669 to 690 s each on 16 vCPUs (Intel Xeon)."]}